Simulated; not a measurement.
{"material": "amorphous Sc₀.₆Sn₀.₄O₁.₇ on GaAs", "family": "amorphous insulators on silicon, germanium and other cubic channels", "design": {"channel": "GaAs", "host": "Sc", "guest": "Sn", "share": 0.4, "nitrogen": 0}, "what": "one periodic stack of amorphous Sc₀.₆Sn₀.₄O₁.₇ and GaAs(001), with two interfaces", "formula": "Ga48Sc30Sn20As40O97", "method": "A stack is periodic, with two abrupt interfaces on GaAs(001), and has no native oxide, interlayer, hydrogen or fixed charge. Both of the channel's faces end in Ga. The insulator has just enough extra anions to take the electrons of the faces' cut bonds. The insulator was melted and quenched between the faces by the learned potential PET-MAD, with every mass set to 25 u, under restraints that keep the channel whole, its back bonds free of anions, the anions apart and the film unpolarised. Then r²SCAN relaxed it for up to about eight steps at one k-point, with the channel's inner planes held, and lined up the two sides by the potentials at their atoms. The insulator's edges are medians over 6 cells of the glass alone, which PET-MAD quenched and r²SCAN relaxed. They are from PBE0 with 1/ε∞ of exact exchange, in one snapshot of PET-MAD's zero-point and 300 K vibrations. The channel's edges are HSE06's at r²SCAN's lattice, with the valence edge raised as spin–orbit coupling raises r²SCAN's. The code is our DFT code, but for the channel's lattice and spin–orbit shift and the glass's ε∞, which are VASP's.", "check_against_measurements": {"summary": "This method failed its check, against internal photoemission from one group on 12 channels and photoemission from seven groups on silicon. Between channels, a change in the insulator's conduction edge over the channel's valence edge was 0.68 eV off (root mean square), where 0.5 was allowed and predicting no change gives 0.70. A change of insulator was 0.69 eV off for electrons, against 0.64, and 0.87 for holes, against 0.92. Without silica, both were about twice as far off as predicting no change. Against internal photoemission, the conduction edges of insulators other than silica lay 0.5 eV too low on silicon, on average, and 0.5 eV too high on germanium. Barriers for holes were 0.7 eV too high on average, and Al₂O₃'s and HfO₂'s on silicon 0.9 to 2.3 eV too high. Nine of the alloy channels weren't compared, SiGe among them. The channel's gap, which the barrier for electrons subtracts, is unchecked, as are the density, the permittivity and the bonds.", "properties": {}}, "caveats": ["The potential feels no long-range field, and it sets where the ions near the interface end up, and so the interface's dipole. Melting eight pairs again in r²SCAN moved their mean barriers by up to 0.7 eV, and the standard errors leave that out.", "A stack has a gap if r²SCAN gives it over 0.3 eV at its one k-point. The others are averaged in, and the mean is unsound if they are the majority.", "By our own rule, a cell is partly crystallised if its cations' strongest Bragg peak is over half a perfect crystal's. Glassy ones have 0.15 to 0.4 of it, and some lie between.", "The hybrid's gaps of these glasses can miss those of real films by about 2 eV either way. Silica's is 9.9 eV against a measured 8.9 (Afanas'ev and Stesmans, 2000)."], "this_stack": {"electron_barrier_ev": null, "hole_barrier_ev": null, "r2scan_gap_at_one_k_point_ev": 0.157}, "mean_of_all_stacks": {"electron_barrier_ev": null, "hole_barrier_ev": null, "percent_with_a_gap": 30.0}, "partly_crystallised": false, "strongest_bragg_peak_of_the_cations": 0.275, "mean_atom_of_the_channel_faces": {"bonds_to_insulator_anions": 2.062, "bonds_to_insulator_cations": 0.062, "bonds_along_the_face": 0.0, "share_with_under_four_bonds": 0.0}, "largest_force_left_ev_angstrom": 0.094, "quench_ps": 13.8, "structure_from_learned_potential": {"lattice_angstrom": [[11.336, 0.0, 0.0], [0.0, 11.336, 0.0], [0.0, 0.0, 32.534]], "sites_fractional": [["Ga", 0.035, 0.0006, 0.4311], ["Ga", 0.2304, 0.2329, 0.4475], ["Ga", 0.0677, 0.5453, 0.4527], ["Ga", 0.2611, 0.7425, 0.4232], ["Ga", 0.535, 0.0374, 0.4398], ["Ga", 0.7343, 0.2543, 0.4473], ["Ga", 0.5247, 0.5117, 0.4366], ["Ga", 0.7454, 0.7456, 0.4333], ["As", 0.1276, 0.3823, 0.4014], ["As", 0.3746, 0.1297, 0.3975], ["As", 0.1385, 0.8769, 0.3837], ["As", 0.3895, 0.6137, 0.3878], ["As", 0.6404, 0.3797, 0.3935], ["As", 0.873, 0.1239, 0.3998], ["As", 0.6286, 0.8866, 0.3922], ["As", 0.8872, 0.621, 0.3962], ["Ga", 0.9984, 0.2551, 0.3545], ["Ga", 0.2625, 0.0113, 0.3471], ["Ga", 0.995, 0.7477, 0.3487], ["Ga", 0.2475, 0.4929, 0.3498], ["Ga", 0.5015, 0.2537, 0.3518], ["Ga", 0.7564, 0.0057, 0.3495], ["Ga", 0.5058, 0.757, 0.3482], ["Ga", 0.7612, 0.5076, 0.3496], ["As", 0.125, 0.125, 0.3049], ["As", 0.375, 0.375, 0.3049], ["As", 0.125, 0.625, 0.3049], ["As", 0.375, 0.875, 0.3049], ["As", 0.625, 0.125, 0.3049], ["As", 0.875, 0.375, 0.3049], ["As", 0.625, 0.625, 0.3049], ["As", 0.875, 0.875, 0.3049], ["Ga", 0.0, 0.0, 0.2613], ["Ga", 0.25, 0.25, 0.2613], ["Ga", 0.0, 0.5, 0.2613], ["Ga", 0.25, 0.75, 0.2613], ["Ga", 0.5, 0.0, 0.2613], ["Ga", 0.75, 0.25, 0.2613], ["Ga", 0.5, 0.5, 0.2613], ["Ga", 0.75, 0.75, 0.2613], ["As", 0.125, 0.375, 0.2178], ["As", 0.375, 0.125, 0.2178], ["As", 0.125, 0.875, 0.2178], ["As", 0.375, 0.625, 0.2178], ["As", 0.625, 0.375, 0.2178], ["As", 0.875, 0.125, 0.2178], ["As", 0.625, 0.875, 0.2178], ["As", 0.875, 0.625, 0.2178], ["Ga", 0.0, 0.25, 0.1742], ["Ga", 0.25, 0.0, 0.1742], ["Ga", 0.0, 0.75, 0.1742], ["Ga", 0.25, 0.5, 0.1742], ["Ga", 0.5, 0.25, 0.1742], ["Ga", 0.75, 0.0, 0.1742], ["Ga", 0.5, 0.75, 0.1742], ["Ga", 0.75, 0.5, 0.1742], ["As", 0.125, 0.125, 0.1307], ["As", 0.375, 0.375, 0.1307], ["As", 0.125, 0.625, 0.1307], ["As", 0.375, 0.875, 0.1307], ["As", 0.625, 0.125, 0.1307], ["As", 0.875, 0.375, 0.1307], ["As", 0.625, 0.625, 0.1307], ["As", 0.875, 0.875, 0.1307], ["Ga", 0.998, 0.007, 0.0836], ["Ga", 0.2472, 0.2485, 0.0858], ["Ga", 0.0045, 0.4966, 0.0866], ["Ga", 0.2451, 0.7523, 0.0849], ["Ga", 0.5025, 0.9988, 0.0877], ["Ga", 0.7531, 0.2434, 0.0851], ["Ga", 0.4942, 0.5072, 0.0875], ["Ga", 0.7537, 0.7448, 0.086], ["As", 0.1182, 0.3672, 0.0409], ["As", 0.3852, 0.1284, 0.0445], ["As", 0.1381, 0.8942, 0.04], ["As", 0.3597, 0.6143, 0.0401], ["As", 0.6302, 0.388, 0.0477], ["As", 0.86, 0.1119, 0.0363], ["As", 0.6157, 0.8632, 0.0454], ["As", 0.8907, 0.6277, 0.0429], ["Ga", 0.9672, 0.2627, 0.9965], ["Ga", 0.2931, 0.9981, 0.9935], ["Ga", 0.9952, 0.782, 0.0004], ["Ga", 0.2645, 0.4581, 0.9934], ["Ga", 0.4929, 0.2805, 0.0061], ["Ga", 0.7403, 0.9434, 0.992], ["Ga", 0.468, 0.7634, 0.0022], ["Ga", 0.7701, 0.4952, 0.0027], ["O", 0.5949, 0.7533, 0.6468], ["Sn", 0.5793, 0.5869, 0.9115], ["O", 0.3158, 0.2572, 0.4933], ["Sn", 0.3063, 0.4277, 0.7534], ["O", 0.9271, 0.4351, 0.56], ["O", 0.7795, 0.0711, 0.7679], ["O", 0.0109, 0.0428, 0.7606], ["O", 0.316, 0.5886, 0.7313], ["O", 0.6063, 0.6544, 0.4566], ["O", 0.9526, 0.9473, 0.5565], ["Sn", 0.4998, 0.3954, 0.8468], ["Sc", 0.0934, 0.1043, 0.9104], ["Sn", 0.3113, 0.9628, 0.6816], ["O", 0.5134, 0.7077, 0.9518], ["O", 0.4703, 0.0455, 0.8888], ["O", 0.8624, 0.2184, 0.7104], ["O", 0.8873, 0.305, 0.7991], ["O", 0.841, 0.3597, 0.9796], ["O", 0.9425, 0.0898, 0.8584], ["O", 0.7447, 0.0947, 0.5525], ["Sc", 0.2059, 0.8224, 0.5082], ["Sc", 0.9266, 0.7926, 0.5197], ["Sn", 0.6818, 0.5776, 0.7808], ["Sc", 0.5687, 0.441, 0.6013], ["O", 0.8041, 0.8069, 0.4793], ["O", 0.6735, 0.9672, 0.9413], ["O", 0.7003, 0.3802, 0.5612], ["O", 0.258, 0.0865, 0.8184], ["Sn", 0.9908, 0.4002, 0.7532], ["Sc", 0.7396, 0.246, 0.7636], ["O", 0.4737, 0.0413, 0.6751], ["O", 0.7978, 0.3311, 0.4915], ["Sc", 0.9987, 0.5654, 0.8504], ["O", 0.947, 0.5733, 0.4931], ["O", 0.2114, 0.997, 0.5309], ["O", 0.0388, 0.9111, 0.4811], ["Sn", 0.5601, 0.0677, 0.8313], ["Sn", 0.0285, 0.8371, 0.9056], ["Sn", 0.053, 0.0561, 0.5196], ["Sn", 0.2974, 0.9157, 0.8458], ["O", 0.5609, 0.2275, 0.9553], ["O", 0.4448, 0.3775, 0.5606], ["O", 0.3744, 0.2804, 0.8769], ["O", 0.5495, 0.5392, 0.8166], ["O", 0.0542, 0.2466, 0.9493], ["O", 0.3205, 0.8209, 0.5592], ["O", 0.6555, 0.7645, 0.7835], ["Sn", 0.7428, 0.7181, 0.6051], ["Sn", 0.9404, 0.7065, 0.7685], ["Sc", 0.3422, 0.4814, 0.5251], ["Sn", 0.8308, 0.2618, 0.5514], ["O", 0.1659, 0.3344, 0.7728], ["Sc", 0.2371, 0.2629, 0.8302], ["O", 0.6216, 0.7385, 0.8836], ["O", 0.2966, 0.0904, 0.7251], ["O", 0.4645, 0.914, 0.8216], ["O", 0.1533, 0.9502, 0.881], ["Sc", 0.8794, 0.036, 0.717], ["O", 0.8612, 0.8424, 0.8877], ["O", 0.2036, 0.5108, 0.9448], ["Sc", 0.3388, 0.9979, 0.5746], ["Sn", 0.4119, 0.1831, 0.925], ["O", 0.2572, 0.9969, 0.6266], ["O", 0.9449, 0.4281, 0.8866], ["O", 0.6812, 0.3866, 0.6489], ["O", 0.1117, 0.122, 0.4606], ["O", 0.8396, 0.7176, 0.656], ["O", 0.4062, 0.8956, 0.974], ["O", 0.2127, 0.5342, 0.5748], ["O", 0.0943, 0.7192, 0.5415], ["O", 0.0935, 0.739, 0.6351], ["Sc", 0.5352, 0.8772, 0.7595], ["O", 0.0805, 0.7505, 0.9547], ["Sc", 0.4763, 0.2611, 0.5125], ["O", 0.1455, 0.6899, 0.4575], ["O", 0.5448, 0.9402, 0.4856], ["O", 0.1648, 0.8948, 0.7089], ["O", 0.5998, 0.1715, 0.4659], ["O", 0.627, 0.2361, 0.7086], ["Sc", 0.1806, 0.0186, 0.7645], ["O", 0.4224, 0.3374, 0.7219], ["O", 0.6305, 0.4214, 0.8882], ["O", 0.9757, 0.998, 0.9337], ["Sc", 0.7506, 0.7845, 0.8426], ["O", 0.4724, 0.1042, 0.5459], ["O", 0.712, 0.9828, 0.8462], ["O", 0.7316, 0.0642, 0.6549], ["O", 0.1684, 0.4874, 0.8644], ["O", 0.4257, 0.6396, 0.5296], ["O", 0.6856, 0.414, 0.7555], ["O", 0.392, 0.8226, 0.7164], ["O", 0.6426, 0.8907, 0.7098], ["Sc", 0.1006, 0.391, 0.9118], ["O", 0.8168, 0.6145, 0.7403], ["O", 0.6202, 0.6032, 0.5848], ["Sn", 0.6049, 0.9403, 0.6512], ["Sc", 0.7957, 0.5108, 0.5293], ["Sn", 0.7599, 0.2377, 0.6617], ["Sc", 0.7261, 0.7334, 0.7047], ["Sc", 0.4501, 0.6498, 0.6809], ["O", 0.8529, 0.8354, 0.9861], ["O", 0.8637, 0.2098, 0.6114], ["O", 0.0673, 0.6991, 0.7249], ["O", 0.4229, 0.5316, 0.8887], ["O", 0.8424, 0.6718, 0.5578], ["O", 0.3601, 0.7062, 0.6311], ["O", 0.5903, 0.6086, 0.7201], ["O", 0.9901, 0.2059, 0.5357], ["Sn", 0.0026, 0.8108, 0.6778], ["Sc", 0.8104, 0.0186, 0.9024], ["O", 0.5029, 0.9313, 0.5987], ["O", 0.3679, 0.3394, 0.9754], ["O", 0.3633, 0.3783, 0.8079], ["O", 0.592, 0.242, 0.8238], ["O", 0.4839, 0.4975, 0.6553], ["Sn", 0.5038, 0.7607, 0.4924], ["Sc", 0.8661, 0.0218, 0.6062], ["O", 0.2699, 0.0948, 0.9458], ["O", 0.2266, 0.8544, 0.7915], ["O", 0.9143, 0.8325, 0.8089], ["O", 0.9519, 0.9736, 0.6589], ["O", 0.4697, 0.4352, 0.4807], ["O", 0.0293, 0.5611, 0.7907], ["Sc", 0.7103, 0.328, 0.9339], ["Sc", 0.9107, 0.2666, 0.8589], ["Sc", 0.4762, 0.7378, 0.5861], ["O", 0.6008, 0.8053, 0.5425], ["O", 0.734, 0.8965, 0.602], ["Sc", 0.5082, 0.8592, 0.9152], ["O", 0.106, 0.2503, 0.8707], ["Sc", 0.2566, 0.6125, 0.8948], ["O", 0.0933, 0.7003, 0.8728], ["Sc", 0.2316, 0.7493, 0.7416], ["Sc", 0.4701, 0.1597, 0.7235], ["Sn", 0.6077, 0.987, 0.5458], ["O", 0.8817, 0.8413, 0.7241], ["Sc", 0.2114, 0.7048, 0.5968], ["O", 0.5346, 0.0599, 0.7683], ["Sc", 0.8939, 0.0074, 0.8077], ["Sn", 0.0655, 0.5321, 0.541], ["O", 0.3518, 0.7931, 0.8869], ["O", 0.8156, 0.6208, 0.8256], ["Sc", 0.5815, 0.4204, 0.702], ["O", 0.3477, 0.8116, 0.4668], ["O", 0.6814, 0.5126, 0.9559], ["O", 0.7892, 0.2083, 0.9016], ["O", 0.1689, 0.4749, 0.4951]]}, "structure_after_r2scan": {"lattice_angstrom": [[11.336, 0.0, 0.0], [0.0, 11.336, 0.0], [0.0, 0.0, 32.534]], "sites_fractional": [["Ga", 0.0315, 0.999, 0.4316], ["Ga", 0.2237, 0.2332, 0.4504], ["Ga", 0.0596, 0.5453, 0.4532], ["Ga", 0.2567, 0.7412, 0.4234], ["Ga", 0.5327, 0.0339, 0.4407], ["Ga", 0.7315, 0.2499, 0.4474], ["Ga", 0.5214, 0.5083, 0.4369], ["Ga", 0.7378, 0.7437, 0.4354], ["As", 0.1236, 0.3798, 0.4001], ["As", 0.373, 0.1308, 0.3979], ["As", 0.1373, 0.878, 0.3842], ["As", 0.3859, 0.6117, 0.3886], ["As", 0.6394, 0.3781, 0.3938], ["As", 0.8704, 0.1219, 0.4003], ["As", 0.6252, 0.884, 0.3915], ["As", 0.8818, 0.6243, 0.3954], ["Ga", 0.9966, 0.2518, 0.3543], ["Ga", 0.2623, 0.0116, 0.3477], ["Ga", 0.9967, 0.7484, 0.349], ["Ga", 0.2454, 0.4916, 0.3499], ["Ga", 0.5012, 0.2538, 0.3523], ["Ga", 0.7554, 0.0046, 0.3499], ["Ga", 0.5025, 0.7534, 0.3487], ["Ga", 0.7588, 0.5051, 0.3497], ["As", 0.125, 0.125, 0.3049], ["As", 0.375, 0.375, 0.3049], ["As", 0.125, 0.625, 0.3049], ["As", 0.375, 0.875, 0.3049], ["As", 0.625, 0.125, 0.3049], ["As", 0.875, 0.375, 0.3049], ["As", 0.625, 0.625, 0.3049], ["As", 0.875, 0.875, 0.3049], ["Ga", 0.0, 0.0, 0.2613], ["Ga", 0.25, 0.25, 0.2613], ["Ga", 0.0, 0.5, 0.2613], ["Ga", 0.25, 0.75, 0.2613], ["Ga", 0.5, 0.0, 0.2613], ["Ga", 0.75, 0.25, 0.2613], ["Ga", 0.5, 0.5, 0.2613], ["Ga", 0.75, 0.75, 0.2613], ["As", 0.125, 0.375, 0.2178], ["As", 0.375, 0.125, 0.2178], ["As", 0.125, 0.875, 0.2178], ["As", 0.375, 0.625, 0.2178], ["As", 0.625, 0.375, 0.2178], ["As", 0.875, 0.125, 0.2178], ["As", 0.625, 0.875, 0.2178], ["As", 0.875, 0.625, 0.2178], ["Ga", 0.0, 0.25, 0.1742], ["Ga", 0.25, 0.0, 0.1742], ["Ga", 0.0, 0.75, 0.1742], ["Ga", 0.25, 0.5, 0.1742], ["Ga", 0.5, 0.25, 0.1742], ["Ga", 0.75, 0.0, 0.1742], ["Ga", 0.5, 0.75, 0.1742], ["Ga", 0.75, 0.5, 0.1742], ["As", 0.125, 0.125, 0.1307], ["As", 0.375, 0.375, 0.1307], ["As", 0.125, 0.625, 0.1307], ["As", 0.375, 0.875, 0.1307], ["As", 0.625, 0.125, 0.1307], ["As", 0.875, 0.375, 0.1307], ["As", 0.625, 0.625, 0.1307], ["As", 0.875, 0.875, 0.1307], ["Ga", 0.9969, 0.0066, 0.0837], ["Ga", 0.2471, 0.2483, 0.0857], ["Ga", 0.0041, 0.4962, 0.0865], ["Ga", 0.2448, 0.7518, 0.0849], ["Ga", 0.5019, 0.9985, 0.0876], ["Ga", 0.7522, 0.2435, 0.0851], ["Ga", 0.493, 0.5072, 0.0872], ["Ga", 0.7531, 0.7447, 0.0857], ["As", 0.1151, 0.3643, 0.0409], ["As", 0.3835, 0.127, 0.044], ["As", 0.1362, 0.8925, 0.0401], ["As", 0.3554, 0.6108, 0.0401], ["As", 0.6274, 0.386, 0.0474], ["As", 0.8558, 0.1089, 0.0365], ["As", 0.6126, 0.8612, 0.0452], ["As", 0.8877, 0.6251, 0.0424], ["Ga", 0.9621, 0.2602, 0.9969], ["Ga", 0.289, 0.9958, 0.9934], ["Ga", 0.9919, 0.7795, 0.0009], ["Ga", 0.2596, 0.4539, 0.9929], ["Ga", 0.491, 0.2784, 0.0054], ["Ga", 0.7367, 0.9408, 0.9916], ["Ga", 0.4635, 0.7607, 0.0028], ["Ga", 0.7656, 0.4921, 0.002], ["O", 0.5842, 0.7474, 0.646], ["Sn", 0.569, 0.5817, 0.9121], ["O", 0.3078, 0.2631, 0.496], ["Sn", 0.2978, 0.4206, 0.7537], ["O", 0.9214, 0.43, 0.5603], ["O", 0.772, 0.0638, 0.7673], ["O", 0.0026, 0.0328, 0.7613], ["O", 0.3084, 0.5809, 0.7309], ["O", 0.6019, 0.6516, 0.4569], ["O", 0.9462, 0.9418, 0.5568], ["Sn", 0.4901, 0.3898, 0.847], ["Sc", 0.0866, 0.0992, 0.9112], ["Sn", 0.3027, 0.9552, 0.6818], ["O", 0.5053, 0.7027, 0.9524], ["O", 0.4639, 0.0405, 0.8893], ["O", 0.8542, 0.2092, 0.7096], ["O", 0.8809, 0.2983, 0.7978], ["O", 0.8366, 0.3566, 0.9793], ["O", 0.9338, 0.0831, 0.8578], ["O", 0.737, 0.0892, 0.5518], ["Sc", 0.1993, 0.8177, 0.5085], ["Sc", 0.919, 0.7888, 0.5208], ["Sn", 0.6728, 0.57, 0.7813], ["Sc", 0.5612, 0.4349, 0.6016], ["O", 0.7962, 0.8087, 0.4804], ["O", 0.6676, 0.9626, 0.9412], ["O", 0.6944, 0.376, 0.5609], ["O", 0.2496, 0.0801, 0.8184], ["Sn", 0.9846, 0.3954, 0.7536], ["Sc", 0.7343, 0.239, 0.7626], ["O", 0.4647, 0.0328, 0.6752], ["O", 0.7935, 0.3256, 0.4918], ["Sc", 0.9879, 0.5597, 0.8511], ["O", 0.9383, 0.5707, 0.4932], ["O", 0.2046, 0.9922, 0.5311], ["O", 0.0317, 0.9087, 0.4811], ["Sn", 0.5497, 0.0615, 0.8313], ["Sn", 0.0189, 0.8333, 0.9057], ["Sn", 0.0462, 0.051, 0.5204], ["Sn", 0.2871, 0.909, 0.8458], ["O", 0.5574, 0.2251, 0.9546], ["O", 0.4396, 0.3722, 0.5601], ["O", 0.3654, 0.2744, 0.8771], ["O", 0.5365, 0.5308, 0.8148], ["O", 0.0482, 0.2419, 0.9497], ["O", 0.3125, 0.8141, 0.5592], ["O", 0.6463, 0.7573, 0.7833], ["Sn", 0.7335, 0.7116, 0.6054], ["Sn", 0.9328, 0.6997, 0.768], ["Sc", 0.3341, 0.4713, 0.524], ["Sn", 0.824, 0.2564, 0.5516], ["O", 0.1568, 0.3282, 0.7728], ["Sc", 0.229, 0.2559, 0.8308], ["O", 0.6102, 0.7336, 0.8839], ["O", 0.2886, 0.0829, 0.7251], ["O", 0.4534, 0.909, 0.8213], ["O", 0.1443, 0.9449, 0.881], ["Sc", 0.8748, 0.0281, 0.7179], ["O", 0.8523, 0.8385, 0.8872], ["O", 0.194, 0.506, 0.945], ["Sc", 0.3318, 0.9921, 0.5747], ["Sn", 0.4069, 0.1788, 0.9252], ["O", 0.2504, 0.9873, 0.6266], ["O", 0.9352, 0.4209, 0.8866], ["O", 0.6723, 0.3786, 0.6488], ["O", 0.1067, 0.121, 0.4613], ["O", 0.8297, 0.7097, 0.6561], ["O", 0.4011, 0.892, 0.9743], ["O", 0.2067, 0.5293, 0.5734], ["O", 0.0861, 0.7141, 0.5413], ["O", 0.08, 0.7304, 0.6341], ["Sc", 0.5271, 0.8707, 0.7596], ["O", 0.0762, 0.7507, 0.9548], ["Sc", 0.4735, 0.2569, 0.5129], ["O", 0.1392, 0.6878, 0.4569], ["O", 0.5423, 0.934, 0.4853], ["O", 0.156, 0.8865, 0.7082], ["O", 0.5957, 0.169, 0.4655], ["O", 0.6191, 0.2288, 0.7083], ["Sc", 0.1728, 0.0116, 0.7648], ["O", 0.4148, 0.3311, 0.7226], ["O", 0.6204, 0.4172, 0.8881], ["O", 0.9654, 0.9946, 0.9334], ["Sc", 0.7404, 0.7766, 0.8431], ["O", 0.4663, 0.098, 0.5447], ["O", 0.7023, 0.9762, 0.8455], ["O", 0.7166, 0.0601, 0.6512], ["O", 0.1574, 0.4831, 0.8647], ["O", 0.4179, 0.632, 0.5283], ["O", 0.6778, 0.4072, 0.7552], ["O", 0.3832, 0.8152, 0.7166], ["O", 0.6345, 0.8838, 0.7095], ["Sc", 0.0916, 0.3856, 0.9121], ["O", 0.808, 0.6072, 0.7411], ["O", 0.6122, 0.5966, 0.5847], ["Sn", 0.5953, 0.933, 0.6512], ["Sc", 0.7884, 0.5061, 0.5304], ["Sn", 0.7504, 0.23, 0.6615], ["Sc", 0.7175, 0.7263, 0.7054], ["Sc", 0.4408, 0.6426, 0.6812], ["O", 0.8479, 0.8308, 0.9874], ["O", 0.8547, 0.2041, 0.6113], ["O", 0.0592, 0.6912, 0.7245], ["O", 0.4129, 0.527, 0.8891], ["O", 0.8332, 0.6669, 0.5579], ["O", 0.3503, 0.7003, 0.6311], ["O", 0.5822, 0.6017, 0.7196], ["O", 0.9838, 0.2004, 0.5364], ["Sn", 0.9934, 0.8033, 0.6776], ["Sc", 0.8008, 0.0153, 0.9017], ["O", 0.4951, 0.9264, 0.5983], ["O", 0.3643, 0.3363, 0.9753], ["O", 0.3532, 0.3724, 0.8083], ["O", 0.5804, 0.235, 0.824], ["O", 0.4762, 0.491, 0.655], ["Sn", 0.4964, 0.7555, 0.4926], ["Sc", 0.8564, 0.0157, 0.6061], ["O", 0.2636, 0.0919, 0.9457], ["O", 0.217, 0.847, 0.7915], ["O", 0.9051, 0.8228, 0.809], ["O", 0.9401, 0.9655, 0.6588], ["O", 0.4663, 0.4279, 0.4799], ["O", 0.0186, 0.5535, 0.7908], ["Sc", 0.7068, 0.3259, 0.9329], ["Sc", 0.9049, 0.2598, 0.858], ["Sc", 0.4666, 0.7311, 0.5861], ["O", 0.5911, 0.7991, 0.5427], ["O", 0.7264, 0.8888, 0.6013], ["Sc", 0.4978, 0.8541, 0.9155], ["O", 0.0975, 0.2441, 0.8711], ["Sc", 0.2459, 0.6083, 0.8951], ["O", 0.0819, 0.6949, 0.8735], ["Sc", 0.2231, 0.7416, 0.7416], ["Sc", 0.4617, 0.1527, 0.7235], ["Sn", 0.6009, 0.9802, 0.5461], ["O", 0.8736, 0.8334, 0.7241], ["Sc", 0.2024, 0.6992, 0.5968], ["O", 0.527, 0.0532, 0.768], ["Sc", 0.8833, 0.9979, 0.8082], ["Sn", 0.058, 0.5269, 0.5408], ["O", 0.3421, 0.7882, 0.887], ["O", 0.8026, 0.6118, 0.8267], ["Sc", 0.5732, 0.4138, 0.702], ["O", 0.3417, 0.8087, 0.4674], ["O", 0.6781, 0.5101, 0.9548], ["O", 0.7824, 0.2039, 0.9005], ["O", 0.1582, 0.47, 0.4939]]}, "definitions": "The barrier for holes is the channel's valence edge less the insulator's, and that for electrons is the insulator's conduction edge less the channel's. By our own rule, the glass's valence edge passes over one filled level for every 20 anions, which in oxides usually puts it 0.2 to 0.7 eV under the highest, and with nitrogen can put it further. Its conduction edge passes over up to as many empty levels that are spread over fewer than ten atoms.", "notes_on_the_results": {"why_null": "Most of this design's stacks have no gap, so charge can cross their interfaces and pin the line-up. The mean barriers are left null, as are those of each stack with no gap."}, "run_times": ["r²SCAN and HSE06 on the channel's crystal in our DFT code (8 atoms): 46 s on 16 vCPUs (Intel Xeon).", "melt, quench and vibrations of the glass with PET-MAD, 6 runs (108 atoms): 2,103 to 2,204 s each on 4 vCPUs (AMD EPYC).", "r²SCAN relaxation of the glass in our DFT code, 6 runs (108 atoms): 97 to 537 s each on 16 vCPUs (AMD EPYC).", "levels of the glass in our DFT code, once with HSE06 and twice with dielectric-dependent PBE0, 6 runs (108 atoms): 332 to 601 s each on 16 vCPUs (AMD EPYC, Intel Xeon).", "melt and quench of the insulator on the channel with PET-MAD, 10 runs (235 atoms): 562 to 1,365 s each on 16 vCPUs (AMD EPYC, Intel Xeon).", "r²SCAN relaxation of the stack in our DFT code, 10 runs (235 atoms): 255 to 679 s each on 16 vCPUs (AMD EPYC, Intel Xeon)."]}